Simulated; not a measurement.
{"formula": "CsTl5Br6", "space_group": "C2/m", "property": "refractive index and optical absorption", "method": {"name": "r²SCAN+rVV10 by independent particles, moved to HSE06's gap, without excitons, local fields, phonons or spin–orbit coupling", "program": "dft", "known_error": "In our tests on 54 crystals with direct gaps over 1.2 eV, it missed the refractive index measured below the gap by 3% on average, while Abbe numbers were about a quarter too high, and absorption near the edge was often only half the measured."}, "notes": ["The onsets share the error of HSE06's gap. In our tests on ten halides of Tl or Pb, HSE06 without spin–orbit coupling missed the measured gap by 0.3 eV on average, either way.", "In our tests on five halides of Tl or Pb, HSE06's gap with the coupling was 0.4 to 1.0 eV narrower than the measured one.", "Coordinates of k are in the reciprocal axes of the conventional cell.", "The remaining notes are on the crystal's structure and ground state.", "Without spin–orbit coupling, the gap in r²SCAN+rVV10 of a halide of Tl or Pb is typically about 10% too narrow.", "With spin–orbit coupling a gap in r²SCAN+rVV10 is usually too narrow, so it needn't be nearer the real one than the gap without."], "caution": "Some of these results are doubtful; see the notes after them.", "structure": {"cell": {"a": 8.245, "b": 14.091, "c": 8.209, "beta": 109.13}, "sites": [["Cs", "2a", 0, 0, 0], ["Tl", "2d", 0, 0.5, 0.5], ["Tl", "4g", 0, 0.3306, 0], ["Tl", "4h", 0, 0.1604, 0.5], ["Br", "4i", 0.2725, 0, 0.7551], ["Br", "8j", 0.2358, 0.3249, 0.7364]], "relaxed_in": "r²SCAN+rVV10", "starting_structure": "a calculated one from the Alexandria database"}, "values": {"refractive_index_at_long_wavelengths": 2.08, "electronic_permittivity": 4.34, "refractive_index_at_589_nm": 2.18, "refractive_index_at_589_nm_by_polarisation": {"at 29° from a": 2.18, "along b": 2.18, "at 48° from c": 2.19}, "birefringence_at_long_wavelengths": 0.009, "birefringence_at_589_nm": 0.01, "abbe_number": 14, "onset_of_direct_absorption_at_1_per_μm_eV": 3.4, "onset_above_band_gap_eV": 0.09, "onset_of_direct_absorption_at_10_per_μm_eV": 4.01, "direct_absorption_at_589_nm_per_μm": 0, "efficiency_of_an_ideal_solar_cell_0.5_μm_thick_by_direct_absorption_percent": 1.7}, "ground_state": {"method": "r²SCAN+rVV10", "program": "dft", "energy_above_hull_meV_per_atom": 41, "magnetic_order": "none"}, "notes_on_the_results": {"notes": ["Every transition is moved up by 0.45 eV, which makes the least direct gap 3.34 eV, as in HSE06. The band gap in HSE06 is 3.31 eV, and without phonons nothing is absorbed between the two.", "The transition across r²SCAN+rVV10's least direct gap, at the zone-boundary point k = (0, 1, 0), is allowed: its Kane energy 2|p|²/m is 1.24 eV, as a mean over polarisations.", "The polarisations' onsets lie close together: their spread, from where one reaches 1 per μm to where all do, is 0.07 eV.", "Up to 10 eV, the mean ε₂, smoothed by 0.1 eV, has peaks of 9.0 at 5.6 eV and 2.7 at 8.7 eV.", "Spin–orbit coupling, which is left out, narrows the least direct gap by 0.27 eV, and may move the onsets by as much."]}, "run_times": {"this_property": ["HSE06 single point with band energies (12 atoms, 3×3×3 k-mesh, bands at 5 k-points): 21 s on 16 vCPUs (Intel Xeon).", "r²SCAN+rVV10 single point with independent-particle optics (12 atoms, 36 k-points, 134 bands, k·p interpolation between the k-points): 84 s on 4 vCPUs (Intel Xeon).", "r²SCAN+rVV10 single point with independent-particle optics (12 atoms, 36 k-points, 1 k-point for the optics, 31 empty bands): 48 s on 4 vCPUs (Intel Xeon).", "Together these used 14 vCPU-minutes."]}}